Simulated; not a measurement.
{"formula": "La5C2Cl9", "space_group": "P-1", "property": "spin–orbit splittings at the band edges", "method": {"name": "r²SCAN with spin–orbit coupling", "program": "dft", "known_error": "In our tests on 11 semiconductors with no atom heavier than tellurium, r²SCAN's split-off energies were typically 5% under the measured ones (in Carrier and Wei, arXiv:cond-mat/0403409), while its gaps are usually too narrow, and its spin splittings have had only one test against measurement (Sakano et al., arXiv:1205.3005)."}, "notes": ["The bands, and so the gap, were made self-consistent with spin–orbit coupling, with no atom moved.", "The crystal has an inversion, which with time reversal keeps every level twofold, so no band's spins are split.", "Coordinates of k are in the reciprocal axes of the conventional cell.", "The remaining notes are on the crystal's structure and ground state.", "The gap of a halide in r²SCAN is typically 25 to 35% too narrow, by our tests."], "structure": {"cell": {"a": 8.697, "b": 8.742, "c": 12.035, "alpha": 84.74, "beta": 85.6, "gamma": 61.34}, "sites": [["La", "2i", 0.1039, 0.2025, 0.5064], ["La", "2i", 0.1275, 0.7678, 0.7708], ["La", "2i", 0.2058, 0.1818, 0.9934], ["La", "2i", 0.2333, 0.4201, 0.2423], ["La", "2i", 0.3908, 0.9006, 0.283], ["C", "2i", 0.1442, 0.1951, 0.3115], ["C", "2i", 0.1734, 0.1855, 0.1898], ["Cl", "1a", 0, 0, 0], ["Cl", "1f", 0.5, 0, 0.5], ["Cl", "2i", 0.0809, 0.8378, 0.27], ["Cl", "2i", 0.1583, 0.3731, 0.7579], ["Cl", "2i", 0.1742, 0.5519, 0.0053], ["Cl", "2i", 0.2154, 0.8301, 0.5322], ["Cl", "2i", 0.2194, 0.4601, 0.4783], ["Cl", "2i", 0.3924, 0.9159, 0.7765], ["Cl", "2i", 0.4585, 0.8244, 0.0517], ["Cl", "2i", 0.4874, 0.4865, 0.7307]], "relaxed_in": "r²SCAN", "starting_structure": "a measured one from the Crystallography Open Database"}, "values": {"r²SCAN_gap_without_the_coupling_eV": 1.85, "r²SCAN_gap_with_the_coupling_eV": 1.85, "valence_top_at": "zone-boundary point k = (0, 0.5, 0)", "conduction_bottom_at": "zone-boundary point k = (0.5, 0, 0.5)", "valence_spin_splitting_meV": 0, "valence_spin_splitting_coefficient_α_eV_Å": 0, "conduction_spin_splitting_meV": 0, "conduction_spin_splitting_coefficient_α_eV_Å": 0}, "ground_state": {"method": "r²SCAN", "program": "dft", "energy_above_hull_meV_per_atom": 0, "magnetic_order": "none"}, "notes_on_the_results": {"notes": ["Without the coupling, neither edge is a threefold level that lies clear of the other bands, so no split-off energy is given."]}, "run_times": {"this_property": ["r²SCAN+SOC single point with band energies (32 atoms, 18 k-points, with a search for the band edges over many further k-points): 72 s on 16 vCPUs (AMD EPYC)."]}}